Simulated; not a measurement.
{"formula": "BaSrAuZn", "space_group": "Amm2", "property": "orbital make-up of the electronic states", "method": {"name": "r²SCAN, with Löwdin's projections of the states", "program": "our DFT code", "known_error": "In our tests on 61 crystals, our DFT code and VASP agreed within 0.05 eV on a centre and 1 point on a share nine times in ten, but another choice of orbitals often changes a share by 10 to 60% of itself, and typically moves a centre by 0.1 eV, or by 0.3 for an early metal's d and 0.7 for a metal's p."}, "notes": ["Our DFT code projects the states on free atoms' orbitals, made orthogonal by Löwdin's method, and our own script averages over energy, so counts and shares are approximate.", "A shell's centre is the mean energy of the middle 80% of its filled states, over all its element's atoms, and its marks are the means around their 10% and 90% points. Its count includes its share of the bonds, so a formally empty shell has one too.", "In our tests against measurement (in arXiv:1505.05245 and arXiv:2007.11150), r²SCAN put the d states of Zn and Cd 1.6 to 3.2 eV too high.", "Energies are from the Fermi level, and states are counted down to −12 eV, or −17 for Ba 5p and Zn 3d. A shell may have gaps between its marks, so its centre is a mean and needn't be a level. Weight in a distant band can pull a mark far out, and the centre too.", "Densities of states are of both spins, and are converged to about 5%, except beside narrow peaks and in dips. Those at the Fermi level are averaged over about 0.1 eV, so beside a steep edge they take in its tail.", "The rest of the states lies in shells that aren't named, such as most elements' outer s, or in no orbital, as between the atoms. Most metals' empty p shells aren't projected on, so their neighbours' counts and shares take in part of that weight.", "The empty d shells of Ba and Sr are projected on for the shares, and not for the counts.", "The d shells of Ba and Sr are wide enough to take in part of the neighbours' states, so their weight at the Fermi level can be too high.", "These states are calculated without spin–orbit coupling, which would split Au 5d and Ba 5p."], "structure": {"cell": {"a": 4.6, "b": 4.697, "c": 12.065}, "sites": [["Ba", "2a", 0, 0, 0], ["Sr", "2b", 0.5, 0, 0.2839], ["Au", "2a", 0, 0, 0.7084], ["Zn", "2b", 0.5, 0, 0.593]], "relaxed_in": "r²SCAN", "starting_structure": "a calculated one from the Alexandria database"}, "values": {"filled_shells": {"Ba 5p": {"electrons_per_atom": 6.0, "centre_eV": -14.24, "lower_mark_eV": -14.3, "upper_mark_eV": -14.1}, "Au 5d": {"electrons_per_atom": 9.8, "centre_eV": -4.64, "lower_mark_eV": -5.1, "upper_mark_eV": -4.3}, "Zn 3d": {"electrons_per_atom": 10.0, "centre_eV": -7.45, "lower_mark_eV": -7.5, "upper_mark_eV": -7.4}}, "states_at_the_fermi_level_per_eV_per_atom": 0.71, "mean_states_per_eV_per_atom_in_ranges_from_the_fermi_level": {"−1.5 to 0 eV": 0.48, "−0.3 to 0 eV": 0.81, "0 to 0.3 eV": 0.64, "0 to 1.5 eV": 1.0}, "shares_at_the_fermi_level_percent": {"Ba 5d": 38, "Sr 4d": 21, "Au 5d": 1, "the rest": 39}, "states_at_the_fermi_level_per_eV_per_atom_of_its_element": {"Ba 5d": 1.09, "Sr 4d": 0.61, "Au 5d": 0.042, "Zn 3d": 0.006}}, "ground_state": {"method": "r²SCAN", "program": "our DFT code", "energy_above_hull_meV_per_atom": 23, "magnetic_order": "none"}, "notes_on_the_results": {"notes": ["Within 1.5 eV of the Fermi level the density of states, per eV and atom and averaged over about 0.1 eV, is highest (1.43) at +0.75 eV. Within 1.5 eV of the Fermi level it is lowest (0.18) at the lower end of that range."]}, "run_times": {"this_property": ["Our DFT code, r²SCAN single point with density of states, 2 runs (4 atoms, 8×8×8 k-mesh, 3,150-point k-mesh for the density of states): 27 to 33 s each on 16 vCPUs (AMD EPYC).", "Of these, the runs added for the analysis of the shells (methods run: r²SCAN) used 7.2 vCPU-minutes.", "Of these, the runs added for the analysis of the Fermi level (methods run: r²SCAN) used 8.8 vCPU-minutes.", "A calculation may also rest on runs that weren't added for it."]}}